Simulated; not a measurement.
{"formula": "Ba2ZnPuS5", "space_group": "Cmc2_1", "property": "band gap", "method": {"name": "HSE06, without phonons or spin–orbit coupling", "program": "dft", "known_error": "We have no test on such magnets, and in our tests on four magnetic dioxides of actinides HSE06 missed the measured gap by 0.3 eV on average."}, "notes": ["The least direct gap is taken within one spin.", "HSE06 with spin–orbit coupling isn't set up here for magnets.", "Spin–orbit coupling, which is left out, splits a partly filled f shell, and may change this gap markedly.", "Coordinates of k are in the reciprocal axes of the conventional cell.", "The remaining notes are on the crystal's structure and ground state.", "A partly filled 5f shell has several states in r²SCAN, and a calculation can end in one that is up to 0.1 eV per atom above the lowest, with another gap and another ranking of the magnetic orders.", "r²SCAN puts the filled 5f levels of plutonium too high and the empty ones too low, so the real gap may be much wider than r²SCAN's.", "r²SCAN+rVV10 can choose the wrong magnetic order, or give one to a crystal that really has none."], "caution": "The crystal's structure or ground state is in some doubt; see the notes after the results.", "structure": {"cell": {"a": 4.121, "b": 17.729, "c": 12.725}, "sites": [["Ba", "4a", 0, 0.1123, 0], ["Ba", "4a", 0, 0.1245, 0.3664], ["Zn", "4a", 0, 0.4444, 0.2545], ["Pu", "4a", 0, 0.2008, 0.6692], ["S", "4a", 0, 0.0482, 0.6584], ["S", "4a", 0, 0.2936, 0.031], ["S", "4a", 0, 0.3103, 0.311], ["S", "4a", 0, 0.3477, 0.6807], ["S", "4a", 0, 0.5016, 0.4128]], "relaxed_in": "r²SCAN+rVV10", "starting_structure": "a calculated one from the Alexandria database"}, "values": {"band_gap_eV": 1.4, "gap_type": "indirect", "valence_top_at": "Γ", "conduction_bottom_at": "zone-boundary point k = (0.5, 0.5, 0)", "least_direct_gap_eV": 1.65, "least_direct_gap_at": "zone-boundary point k = (0.5, 0.5, 0)", "band_gap_with_spin_orbit_eV": null}, "ground_state": {"method": "r²SCAN+rVV10", "program": "dft", "energy_above_hull_meV_per_atom": 5, "band_gap_eV": 0.69, "band_gap_with_spin_orbit_eV": 0.48, "magnetic_order": "ferromagnetic"}, "notes_on_the_results": {"notes": ["Both edges belong to the majority spin.", "The remaining notes are on the crystal's structure and ground state.", "The ground state's moments on plutonium are the spins alone, without the orbital moments that spin–orbit coupling brings. The real moments on plutonium, and their order, may be quite different, or they may vanish."]}, "run_times": {"this_property": ["HSE06 single point with band energies, 2 runs (18 atoms, 20 k-points, bands at 5 k-points, spin-polarised): 14 to 21 min each on 16 vCPUs (Intel Xeon).", "PBEsol+U single point, 2 runs (18 atoms, 10 k-points, spin-polarised): 30 s to 2.4 min each on 4 vCPUs (Intel Xeon).", "PBEsol+U search for the lowest filling of the orbitals (18 atoms, 10 k-points, spin-polarised, light settings): 4.7 min on 4 vCPUs (Intel Xeon).", "Together these used 9.9 vCPU-hours."]}}